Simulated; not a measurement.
{"formula": "Cu3O2(AsF6)", "space_group": "C2/m", "property": "electronic permittivity and Born charges", "method": {"name": "HSE06 perturbation theory, with the ions held, on the structure from r²SCAN+rVV10, in its magnetic order", "program": "dft", "known_error": "In our tests of HSE06 on 15 magnetic insulators, beside four in which it gave no value or didn't finish, the electronic permittivity was typically 6% from the measured one, and no crystal's mean error was much over 10%, except in two compounds of Eu, whose values were 20 and 51% too high, but no tested crystal was made of layers or chains."}, "notes": ["HSE06, or a U, can also open a gap in a crystal that is really a metal, and an insulator's response then doesn't apply to it.", "The structure's stability wasn't tested in HSE06.", "The remaining notes are on the crystal's structure and ground state.", "r²SCAN binds monovalent Cu in oxides too weakly against divalent Cu and the metal, by about 0.1 eV for each Cu atom in our test against measurement. So it makes Cu₂O unstable against CuO and Cu, though the real one is stable.", "Without a U, r²SCAN+rVV10 can turn an insulating oxide or halide with moments into a metal.", "r²SCAN+rVV10 can give a metal moments that are too large, or that the real one lacks, and can choose the wrong order."], "caution": "Some of these results are doubtful; see the notes after them.", "structure": {"cell": {"a": 10.561, "b": 6.107, "c": 5.088, "beta": 91.48}, "sites": [["Cu", "2a", 0, 0, 0], ["Cu", "4e", 0.25, 0.25, 0], ["As", "2d", 0, 0.5, 0.5], ["O", "4i", 0.1642, 0, 0.9465], ["F", "4i", 0.4138, 0, 0.1999], ["F", "8j", 0.1001, 0.2985, 0.3813]], "relaxed_in": "r²SCAN+rVV10", "starting_structure": "a calculated one from the Alexandria database"}, "values": {"electronic_permittivity": null, "refractive_index": null, "principal_refractive_indices": null, "birefringence": null, "reflectance_below_the_gap": null, "electronic_polarisability_Å3_per_formula_unit": null, "electronic_permittivity_tensor": null, "born_charges_e": null}, "ground_state": {"method": "r²SCAN+rVV10", "program": "dft", "energy_above_hull_meV_per_atom": 166, "magnetic_order": "ferromagnetic", "kind_of_order_is_decided_in_this_method": false}, "notes_on_the_results": {"notes": ["The field's first k-mesh was too coarse, so HSE06's response is from a finer one.", "The numbers that follow are only as calculated, and are too unsure to count as results. The response to a field didn't converge with the k-points of our usual mesh, nor with those of a finer one.", "Electronic permittivity ε∞, with the ions held: 11.53 along b, and from 2.47 to 10.00 in the plane of a and c, with a mean of 8.00. Well below the gap and above the vibrations, the mean gives a refractive index of 2.828, and the birefringence is 1.824. Light that passes straight through the layers has indices of 3.162 and 3.395, which differ by 0.233.", "Born charges in e, as means over directions: Cu1 −0.26 (principal values −1.84, +0.51 and +0.55), Cu2 +3.30 (principal values +1.24, +1.46 and +7.18), As +4.35 (principal values +3.73, +4.61 and +4.73), O −2.25 (principal values −4.95, −1.15 and −0.66), F1 −1.12 (principal values −1.51, −1.31 and −0.53), F2 −0.99 (principal values −1.54, −0.72 and −0.70).", "The crystal has no gap in r²SCAN+rVV10, and a separate run found one of 0.43 eV in HSE06.", "Where the gap without exact exchange is narrow or closed, as it is here, HSE06's electronic permittivity can be far off.", "The remaining notes are on the crystal's structure and ground state.", "The magnetic order is undecided, since the lowest states are too close to rank with confidence."]}, "run_times": {"this_property": ["HSE06 single point (12 atoms, 48 k-points, spin-polarised): 76 s on 16 vCPUs (Intel Xeon).", "HSE06 DFPT permittivity and Born charges with their ground state, 2 runs (12 atoms, spin-polarised): 38 min (48 k-points) and 2.5 h (192 k-points) on 32 vCPUs (Intel Xeon).", "PBEsol+U single point, 4 runs (12 atoms, spin-polarised): from 8 s (30 k-points, light settings) to 23 s (50 k-points) on 4 vCPUs (Intel Xeon), summing to 54 s.", "PBEsol+U single point (12 atoms, 576 k-points, spin-polarised): 29 s on 16 vCPUs (Intel Xeon).", "PBEsol+U search for the lowest filling of the orbitals, 2 runs (12 atoms, 18 k-points, spin-polarised, light settings): 11 to 65 s each on 4 vCPUs (Intel Xeon).", "PBEsol+U single point with band energies, 3 runs (12 atoms, 576 k-points, spin-polarised): from 21 s (bands at 20 k-points) to 35 s (bands at 350 k-points) on 16 vCPUs (Intel Xeon), summing to 78 s.", "Together these used 101 vCPU-hours."]}}